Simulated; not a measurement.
{"material": "amorphous SiO₂/largely crystalline HfO₂ with an oxide layer of 75% Yb and 25% Ta", "family": "dipole layers between amorphous silica and largely crystalline hafnia", "design": {"dopant": "Yb", "codopant": "Ta", "share": 25}, "added_cations_1e14_per_cm2": {"Ta": 1.81, "Yb": 5.44}, "method": "Learned potentials made this structure. NEP89 quenched the two films, and PET-MAD relaxed them, and then, with every mass set to 25 u, melted the middle of the stack at 5000 K, held it at 3200 K for 4.5 ps, cooled it to 1400 K in 9 ps and then to 100 K, and relaxed it. r²SCAN in VASP at 420 eV (PAW, Γ point, dipole correction) then relaxed it for up to 12 steps, towards 0.12 eV/Å. Atoms tagged 0 stayed where the potentials put them, and those tagged 2 moved as one body. A threshold shift is the vacuum step of a blank, which is the same stack with a layer of HfO₂, less this stack's. The learned potential is poor for open 4f shells, so it melted Lu in place of Yb, and only the DFT relaxation tells the two apart. There Yb is trivalent, with its 4f electrons held in the core, so their levels are left out of the gap. Our DFT code has no PAW file of Eu, Gd or Yb with 4f in the core, so VASP calculated these cells. The undoped ones are our DFT code's.", "check_against_measurements": "This method missed its check: for six elements, differences between mean shifts were 0.32 V off, where 0.25 was allowed and predicting no change gives 0.44. That supports a large change's direction, and not its size. The other quantities are unchecked. No measured shift was compared for Yb.", "limits": "There is no silicon channel, gate metal or fixed charge, and the layer was put at the interface by hand. The potentials have no explicit long-range electrostatics. PET-MAD's energies favour large dipoles more than r²SCAN's do, so it probably exaggerates differences between layers. The slab's free faces can set its gap. The melt's height is fixed by an assumed volume for each oxide, which the added thickness mostly repeats.", "note": "This is one small glass. Its step scatters from glass to glass by 0.6 to 1.2 V, depending on the layer, so only the mean of many is a prediction. A state's shares are of its weight inside VASP's PAW spheres, and another division would give other shares.", "zero_of_the_shifts": "The blank only adds HfO₂ to HfO₂, which should shift nothing, yet its vacuum step lies 0.26 ± 0.05 V from that of the stack with no layer, for an unknown cause. So the zero of these shifts is unsure by about that much, and those from the blank were mostly more negative than the measured ones.", "threshold_shift_of_all_cells_V": {"mean": 0.003, "standard_error": 0.075, "cells": 128, "mean_from_the_stack_with_no_layer": 0.268}, "r2SCAN": {"vacuum_step_hafnia_less_silica_eV": -0.859, "slab_gap_eV": 4.128, "highest_filled_state_shares": {"O": 0.95, "Si": 0.0, "Hf": 0.05, "Ta": 0.0, "Yb": 0.0}, "lowest_empty_state_shares": {"O": 0.18, "Si": 0.02, "Hf": 0.05, "Ta": 0.73, "Yb": 0.01}, "threshold_shift_V": -1.527, "largest_force_left_eV_per_angstrom": 0.275, "dopants": {"Ta": {"effective_coordination_number": 4.39, "oxygen_bond_angstrom": 1.887, "share_of_its_oxygens_on_Si": 0.78, "share_of_its_oxygens_on_Hf": 0.11}, "Yb": {"effective_coordination_number": 5.13, "oxygen_bond_angstrom": 2.202, "share_of_its_oxygens_on_Si": 0.41, "share_of_its_oxygens_on_Hf": 0.67}}, "Si_O_Si_bridges": 39, "oxygens_on_one_Si": 18, "O_O_bonds": 0}, "structure_from_the_learned_potentials": {"cell_angstrom": [10.5, 10.5, 29.0], "elements": "O Si Si Si O O O Si O O O Si Si O Si O Si Si Si O Si O O Si O O O Si Si O O O O O Si O O Si O O Si O O O O Si O O Si O O O O Si O Si O O O Si Si O O Si O O O O O O O O Hf O O Hf O O O O Hf O O Hf Hf O Hf O O O Hf O Hf O O O O O Hf O Hf O O O Hf O O Hf O O Hf Hf O O Hf O O O O Hf Hf O O O O Hf O Hf O O Hf O O O Hf O O O Hf O Hf O O Hf Ta O O Yb Ta O O Yb Yb O O O O O Yb O O Yb O O O Yb", "tags": "1110001111100100011011100101100111000101100000110010101100000111001000012121221112122112221111122121211122121111212222112211112222121122222211211111111111111111111111", "positions_angstrom": [[3.452, 1.165, 10.529], [7.021, 2.913, 11.407], [6.62, 7.11, 9.01], [1.159, 3.825, 5.852], [6.919, 7.622, 5.868], [6.469, 1.469, 6.089], [10.485, 4.192, 9.838], [0.005, 4.439, 11.46], [1.609, 0.247, 13.449], [7.742, 2.33, 12.744], [1.291, 9.264, 15.798], [8.874, 3.632, 6.178], [10.361, 4.846, 8.353], [1.12, 5.356, 12.087], [3.841, 4.795, 5.656], [1.033, 4.197, 7.439], [7.846, 0.888, 6.767], [8.317, 0.977, 9.854], [3.338, 10.068, 10.123], [4.77, 3.497, 5.257], [8.766, 7.005, 15.465], [9.915, 0.764, 9.988], [5.622, 2.071, 11.375], [8.081, 8.376, 6.752], [1.217, 0.791, 8.089], [6.98, 6.893, 12.183], [1.856, 8.238, 7.27], [7.789, 0.674, 12.771], [0.581, 10.405, 9.267], [8.982, 2.022, 6.471], [10.392, 9.069, 8.722], [7.596, 5.8, 15.544], [5.688, 7.716, 10.138], [9.032, 5.074, 11.798], [2.26, 1.358, 6.986], [3.602, 4.779, 7.255], [3.718, 9.927, 8.48], [4.239, 4.526, 13.177], [2.317, 4.683, 5.064], [7.94, 2.54, 10.135], [4.126, 2.546, 10.938], [7.567, 8.204, 8.311], [1.594, 2.268, 5.838], [10.159, 4.002, 5.226], [4.715, 6.122, 5.334], [6.066, 3.047, 6.14], [5.266, 8.048, 13.754], [7.699, 0.189, 11.195], [0.318, 7.854, 7.745], [0.245, 6.421, 8.519], [1.726, 9.88, 10.271], [8.157, 9.908, 6.211], [3.593, 3.19, 12.36], [4.162, 3.597, 8.198], [3.169, 5.104, 14.234], [7.627, 5.702, 11.317], [7.372, 3.883, 5.616], [3.384, 2.216, 7.799], [7.768, 0.681, 8.352], [3.17, 9.232, 7.103], [5.41, 7.195, 6.344], [4.073, 3.701, 9.807], [7.633, 6.042, 9.722], [2.256, 9.54, 14.513], [5.585, 6.609, 7.859], [2.811, 0.039, 6.21], [3.581, 10.398, 14.966], [9.612, 7.793, 6.625], [8.996, 4.578, 7.5], [4.389, 8.449, 6.412], [5.712, 3.369, 7.712], [6.7, 0.228, 13.868], [4.181, 0.117, 23.508], [9.775, 3.68, 17.712], [5.654, 0.118, 22.123], [5.684, 8.85, 18.593], [2.889, 8.875, 23.88], [8.174, 7.117, 21.928], [9.651, 7.065, 16.868], [6.91, 8.898, 20.285], [3.087, 4.381, 16.157], [8.177, 3.618, 21.93], [7.009, 10.487, 18.163], [4.181, 3.618, 23.51], [6.765, 5.371, 22.414], [1.766, 8.939, 20.291], [0.259, 8.922, 17.508], [5.648, 7.119, 22.12], [0.082, 1.868, 23.931], [0.082, 8.869, 23.933], [2.39, 0.268, 19.693], [9.765, 6.892, 14.248], [8.347, 3.592, 19.518], [9.341, 1.661, 19.072], [1.621, 5.272, 20.281], [2.928, 0.119, 21.922], [5.329, 8.867, 23.936], [3.486, 1.936, 18.738], [9.433, 3.618, 23.511], [7.007, 7.162, 18.246], [1.515, 5.372, 22.409], [9.445, 5.553, 19.36], [1.304, 7.263, 18.154], [5.419, 3.773, 14.05], [1.518, 1.87, 22.407], [0.397, 7.121, 22.118], [7.05, 5.37, 20.254], [6.768, 1.868, 22.416], [4.52, 7.2, 18.712], [0.174, 2.922, 12.234], [8.169, 0.204, 19.795], [8.365, 7.172, 19.771], [5.653, 3.619, 22.123], [7.179, 1.933, 20.303], [1.518, 8.87, 22.406], [0.402, 0.12, 22.117], [0.08, 5.37, 23.933], [5.327, 5.369, 23.936], [5.59, 9.192, 16.58], [2.743, 3.566, 19.772], [9.431, 7.119, 23.51], [8.179, 0.112, 21.93], [4.315, 4.753, 19.752], [4.007, 9.917, 18.775], [1.538, 1.963, 20.369], [9.984, 1.714, 17.106], [2.926, 3.62, 21.926], [9.436, 0.116, 23.509], [8.14, 5.371, 23.884], [8.142, 1.87, 23.885], [7.336, 10.456, 16.099], [2.886, 5.374, 23.88], [1.25, 5.345, 15.868], [2.11, 4.274, 17.942], [6.767, 8.869, 22.413], [2.922, 7.128, 21.924], [0.401, 3.621, 22.118], [2.89, 1.871, 23.879], [4.178, 7.12, 23.508], [5.33, 1.868, 23.936], [0.378, 5.46, 17.738], [1.122, 0.25, 18.075], [8.14, 8.868, 23.886], [5.714, 5.481, 18.658], [5.106, 7.582, 11.988], [3.372, 2.52, 15.675], [9.386, 8.884, 19.251], [1.258, 6.4, 13.907], [0.276, 1.521, 13.505], [9.308, 10.257, 16.76], [2.389, 8.168, 13.721], [3.993, 0.802, 16.993], [5.922, 7.313, 15.577], [8.241, 1.939, 16.105], [5.769, 1.5, 15.999], [9.29, 0.388, 13.357], [7.8, 8.37, 15.462], [6.983, 3.888, 18.081], [6.851, 3.672, 15.938], [4.964, 5.192, 16.645], [6.597, 4.435, 11.47], [2.681, 7.057, 19.762], [4.414, 5.818, 12.172], [0.38, 2.115, 15.214], [4.043, 9.153, 11.264], [4.77, 1.546, 14.127]]}, "structure_after_r2SCAN": {"cell_angstrom": [10.5, 10.5, 29.0], "elements": "O Si Si Si O O O Si O O O Si Si O Si O Si Si Si O Si O O Si O O O Si Si O O O O O Si O O Si O O Si O O O O Si O O Si O O O O Si O Si O O O Si Si O O Si O O O O O O O O Hf O O Hf O O O O Hf O O Hf Hf O Hf O O O Hf O Hf O O O O O Hf O Hf O O O Hf O O Hf O O Hf Hf O O Hf O O O O Hf Hf O O O O Hf O Hf O O Hf O O O Hf O O O Hf O Hf O O Hf Ta O O Yb Ta O O Yb Yb O O O O O Yb O O Yb O O O Yb", "tags": "1110001111100100011011100101100111000101100000110010101100000111001000012121221112122112221111122121211122121111212222112211112222121122222211211111111111111111111111", "positions_angstrom": [[3.4, 1.264, 10.464], [6.919, 3.026, 11.358], [6.577, 7.17, 9.008], [1.159, 3.825, 5.852], [6.919, 7.622, 5.868], [6.469, 1.469, 6.089], [10.41, 4.232, 9.841], [-0.088, 4.615, 11.433], [1.45, 0.575, 13.283], [7.717, 2.482, 12.66], [1.012, 9.776, 15.672], [8.874, 3.632, 6.178], [10.361, 4.846, 8.353], [0.968, 5.647, 11.97], [3.841, 4.795, 5.656], [1.033, 4.197, 7.439], [7.846, 0.888, 6.767], [8.256, 1.04, 9.848], [3.282, 10.157, 10.09], [4.77, 3.497, 5.257], [8.532, 7.471, 15.285], [9.858, 0.818, 9.965], [5.494, 2.204, 11.473], [8.081, 8.376, 6.752], [1.217, 0.791, 8.089], [6.867, 6.995, 12.15], [1.856, 8.238, 7.27], [7.671, 0.819, 12.742], [0.527, 10.436, 9.266], [8.982, 2.022, 6.471], [10.392, 9.069, 8.722], [7.369, 6.256, 15.375], [5.649, 7.897, 10.062], [8.919, 5.172, 11.804], [2.26, 1.358, 6.986], [3.602, 4.779, 7.255], [3.718, 9.927, 8.48], [4.0, 4.776, 13.018], [2.317, 4.683, 5.064], [7.785, 2.592, 10.065], [4.016, 2.651, 10.921], [7.567, 8.204, 8.311], [1.594, 2.268, 5.838], [10.159, 4.002, 5.226], [4.715, 6.122, 5.334], [6.066, 3.047, 6.14], [5.073, 8.221, 13.654], [7.616, 0.278, 11.184], [0.318, 7.854, 7.745], [0.245, 6.421, 8.519], [1.681, 9.953, 10.275], [8.157, 9.908, 6.211], [3.4, 3.362, 12.272], [4.162, 3.597, 8.198], [2.901, 5.402, 14.007], [7.53, 5.799, 11.309], [7.372, 3.883, 5.616], [3.384, 2.216, 7.799], [7.768, 0.681, 8.352], [3.17, 9.232, 7.103], [5.41, 7.195, 6.344], [4.059, 3.788, 9.784], [7.567, 6.101, 9.717], [2.05, 9.94, 14.434], [5.585, 6.609, 7.859], [2.811, 0.039, 6.21], [3.367, 10.82, 14.863], [9.612, 7.793, 6.625], [8.996, 4.578, 7.5], [4.389, 8.449, 6.412], [5.712, 3.369, 7.712], [6.471, 0.504, 13.759], [3.818, 0.718, 23.184], [9.482, 4.201, 17.496], [5.291, 0.719, 21.799], [5.366, 9.381, 18.327], [2.526, 9.476, 23.556], [7.811, 7.718, 21.604], [9.384, 7.553, 16.709], [6.568, 9.452, 19.994], [2.819, 4.818, 15.958], [7.814, 4.218, 21.606], [6.63, 11.062, 17.932], [3.819, 4.219, 23.186], [6.403, 5.972, 22.09], [1.424, 9.515, 19.973], [-0.016, 9.448, 17.37], [5.286, 7.72, 21.797], [-0.28, 2.468, 23.607], [-0.281, 9.47, 23.609], [2.093, 0.844, 19.441], [9.536, 7.322, 14.066], [8.046, 4.127, 19.262], [9.018, 2.22, 18.89], [1.283, 5.846, 19.909], [2.565, 0.72, 21.598], [4.966, 9.468, 23.612], [3.265, 2.464, 18.571], [9.07, 4.218, 23.187], [6.68, 7.689, 17.947], [1.152, 5.973, 22.085], [9.11, 6.081, 19.139], [1.031, 7.78, 17.909], [5.224, 4.106, 13.876], [1.156, 2.471, 22.083], [0.035, 7.722, 21.794], [6.694, 5.976, 19.974], [6.406, 2.469, 22.092], [4.21, 7.72, 18.268], [0.089, 3.14, 12.208], [7.823, 0.765, 19.519], [8.036, 7.707, 19.48], [5.29, 4.22, 21.8], [6.825, 2.503, 20.007], [1.155, 9.471, 22.082], [0.04, 0.72, 21.793], [-0.283, 5.97, 23.609], [4.964, 5.97, 23.612], [5.36, 9.702, 16.348], [2.459, 4.114, 19.502], [9.068, 7.72, 23.186], [7.817, 0.713, 21.606], [3.963, 5.394, 19.483], [3.685, 10.407, 18.549], [1.213, 2.554, 20.059], [9.726, 2.222, 16.955], [2.563, 4.221, 21.602], [9.073, 0.717, 23.186], [7.777, 5.972, 23.56], [7.78, 2.471, 23.561], [7.112, 10.908, 15.904], [2.523, 5.975, 23.556], [1.022, 5.849, 15.7], [1.792, 4.668, 17.682], [6.404, 9.469, 22.09], [2.559, 7.729, 21.6], [0.038, 4.222, 21.794], [2.527, 2.472, 23.555], [3.816, 7.721, 23.185], [4.967, 2.469, 23.612], [0.126, 5.96, 17.593], [0.793, 0.823, 17.865], [7.777, 9.469, 23.562], [5.409, 6.0, 18.39], [5.031, 7.714, 11.9], [3.177, 2.969, 15.513], [9.048, 9.42, 19.042], [1.024, 6.797, 13.757], [0.064, 1.766, 13.483], [9.011, 10.752, 16.664], [2.209, 8.526, 13.721], [3.844, 1.338, 16.826], [5.703, 7.722, 15.543], [8.038, 2.414, 15.861], [5.588, 1.969, 15.767], [9.116, 0.526, 13.426], [7.565, 8.827, 15.288], [6.681, 4.418, 17.842], [6.651, 4.106, 15.721], [4.683, 5.639, 16.399], [6.489, 4.542, 11.402], [2.432, 7.625, 19.451], [4.244, 5.986, 11.945], [0.257, 2.443, 15.158], [3.992, 9.289, 11.243], [4.584, 1.872, 13.939]]}, "run_times": ["melt and quench of 2 cells with the learned potential PET-MAD, 64 runs (166 atoms): 2,061 to 5,567 s each on 4 vCPUs (AMD EPYC, Intel Xeon).", "r²SCAN relaxation in VASP, 128 runs (166 atoms): 935 to 7,889 s each on 16 vCPUs (AMD EPYC, Intel Xeon).", "HSE06 single point in VASP, 4 runs (166 atoms): 1,552 to 1,945 s each on 16 vCPUs (AMD EPYC)."]}